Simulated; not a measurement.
{"formula": "PbC12N4H10Br2", "space_group": "P-1", "property": "point defect", "of": {"defect": "P on N's site", "site": ["N", "2i", 0.4851, 0.5581, 0.4728]}, "method": {"name": "HSE06 supercell at one k-point, with the atoms held where r²SCAN+rVV10 left them after a search in PBEsol, and corrected for its size", "program": "VASP 6.6.1, with our DFT code for the band gap and the permittivities, and pydefect 0.10.1 for the correction"}, "notes": ["Charges from +2 to −2 were calculated, in a supercell of 87 atoms whose images lie 10.3 Å apart. There, at one mean-value k-point, away from Γ, VASP relaxed 16 defect structures with PBEsol, and then, with r²SCAN+rVV10, the best at each charge that the defect held. A relaxation stops, often at its first step in the second functional, once it is predicted to gain under 4 meV more in the first or 8 meV in the second, and that gain is counted. One that runs out of steps may have up to 50 meV left. The size correction (after Kumagai and Oba) uses a static permittivity of 4.2 to 9.0 by axis. Of two sites it is on the one that is lowest at a charge of 0, by 0.96 eV in PBEsol. Its other charges were started only there, and on another site its levels may differ.", "An electron that might trap itself beside it wasn't sought."], "caution": "Some of these results are doubtful; see the notes after them.", "structure": {"cell": {"a": 4.106, "b": 9.303, "c": 10.614, "alpha": 108.6, "beta": 94.8, "gamma": 91.84}, "sites": [["Pb", "1a", 0, 0, 0], ["C", "2i", 0.0389, 0.4074, 0.8062], ["C", "2i", 0.0929, 0.3061, 0.876], ["C", "2i", 0.1729, 0.6383, 0.3114], ["C", "2i", 0.2418, 0.5304, 0.3823], ["C", "2i", 0.2452, 0.8805, 0.2795], ["C", "2i", 0.3155, 0.7867, 0.3551], ["N", "2i", 0.0463, 0.8351, 0.1653], ["N", "2i", 0.4851, 0.5581, 0.4728], ["H", "2i", 0.088, 0.425, 0.3542], ["H", "2i", 0.1579, 0.5209, 0.8421], ["H", "2i", 0.2541, 0.3376, 0.9684], ["H", "2i", 0.3534, 0.9959, 0.3086], ["H", "2i", 0.4804, 0.8258, 0.446], ["Br", "2i", 0.4489, 0.7902, 0.8299]], "relaxed_in": "r²SCAN+rVV10", "starting_structure": "a measured one from the Crystallography Open Database"}, "values": {"stable_charges": null, "transition_levels": null}, "ground_state": {"method": "r²SCAN+rVV10", "program": "our DFT code", "energy_above_hull_meV_per_atom": 253, "magnetic_order": "none"}, "notes_on_the_results": {"notes": ["VASP then ran HSE06 on three of the defect's structures and on the perfect cell, with the atoms held. Those are the states that were stable in r²SCAN or might become so, and the hybrid hasn't tested any other charge. The valence-band top is the perfect cell's highest level, moved by r²SCAN's step from its k-point to the true top, and the gap of 2.5 eV is HSE06's by our DFT code. These values leave out spin–orbit coupling, which narrows the ground state's gap by 0.03 eV.", "Its levels in HSE06 aren't settled, since the study in r²SCAN, with self-interaction taken out, traps a hole on it, and the hybrid binds it less than that study does, and by under 0.6 eV if at all, on a structure from that study.", "Counting from the valence-band top, the study from r²SCAN+rVV10's energies, in the same gap, has (+1/0) at 0.49 eV. That study's energy at a charge of +1 isn't plain r²SCAN's, whose self-interaction tends to spread a carrier. The trapped hole's energy is taken from its orbital, as calculated in the same structure without that carrier. Not all of that study's levels are settled.", "These further numbers aren't settled. By HSE06's own states, at +1, 0 and −1, (+1/0) lies 0.14 eV above the valence-band top, and (0/−1) lies 0.07 eV below the conduction-band bottom. The energy of so spread an electron depends on the cell. At its one k-point, the perfect crystal's lowest empty level lies 0.12 eV above the conduction-band bottom, and the electron gains up to 0.11 eV by exchange with itself. The energy of so spread a hole depends on the cell. At its one k-point, the perfect crystal's highest filled level lies 0.08 eV below the valence-band top, and the hole gains up to 0.11 eV by exchange with itself.", "The remaining notes are on the crystal's structure and ground state.", "Spin–orbit coupling narrows the gap in r²SCAN+rVV10 little, if at all. In our tests on such compounds of Pb, Bi or Po, that gap was typically 20 to 30% narrower than HSE06's, which may itself be too wide."], "on_the_method": {"known_error": "This sort of defect wasn't checked systematically, but donors' levels deeper than 0.1 eV were 0.3 eV from measured ones on average, and anion vacancies' 0.5 eV."}}, "run_times": {"this_property": ["Our DFT code, r²SCAN single point, 2 runs (29 atoms): 8 s (30 k-points) and 11 s (120 k-points) on 16 vCPUs (AMD EPYC).", "Our DFT code, r²SCAN single point with band energies, 3 runs (29 atoms, 30 k-points): from 6 s (bands at 23 k-points) to 15 s (bands at 15 k-points) on 16 vCPUs, summing to 33 s.", "Our DFT code, HSE06 single point with band energies (29 atoms, 30 k-points, bands at 3 k-points): 6.4 min on 16 vCPUs (Intel Xeon).", "Our DFT code, r²SCAN single point with band energies (29 atoms, 63 k-points, bands at 4 k-points): 8 s on 16 vCPUs (AMD EPYC).", "Our DFT code, r²SCAN DFPT Γ-point phonons, permittivity and Born charges with their ground state (29 atoms, 48 k-points, further k-points of its own for the field's response): 1.9 min on 16 vCPUs (Intel Xeon).", "pydefect, finite-size charge corrections, 33 runs: 2 to 11 s each on 4 vCPUs (AMD EPYC), summing to 2.5 min.", "Its runs, timed or not, include those on the perfect crystal, and the semilocal search for the defect's structures."]}}